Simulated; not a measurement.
{"formula": "Ba2ScTaS6", "space_group": "R-3m", "property": "effective masses", "method": {"name": "r²SCAN without spin–orbit coupling or phonons, as the bare bands' conductivity masses, averaged over each edge's carriers at 300 K", "program": "The DFT code and BoltzTraP2 26.3.1"}, "notes": ["A carrier's mass is the harmonic mean over directions.", "The distance to the next band is the least at one k-point, among the states within 0.1 eV of the edge."], "caution": "Some of these results are doubtful; see the notes after them.", "values": {"electron_mass_mₑ": 0.32, "electron_masses_by_direction_mₑ": {"in the ab plane": 0.35, "along c": 0.28}, "electron_density_of_states_mass_mₑ": 0.3, "effective_density_of_conduction_states_at_300_K_per_cm3": 4e+18, "conduction_bottom_at": "Γ", "distance_to_the_next_conduction_band_eV": 0.57, "hole_mass_mₑ": 0.77, "hole_masses_by_direction_mₑ": {"in the ab plane": 0.62, "along c": 1.6}, "hole_density_of_states_mass_mₑ": 0.79, "effective_density_of_valence_states_at_300_K_per_cm3": 1.7e+19, "valence_top_at": "Γ", "distance_to_the_next_valence_band_eV": 0.09}, "structure": {"cell": {"a": 6.947, "c": 35.265}, "sites": [["Ba", "6c", 0, 0, 0.1275], ["Ba", "6c", 0, 0, 0.292], ["Sc", "6c", 0, 0, 0.4127], ["Ta", "3a", 0, 0, 0], ["Ta", "3b", 0, 0, 0.5], ["S", "18h", 0.1629, 0.8371, 0.0398], ["S", "18h", 0.165, 0.835, 0.4591]], "relaxed_in": "r²SCAN", "starting_structure": "a calculated one from the Alexandria database"}, "ground_state": {"method": "r²SCAN", "program": "dft", "energy_above_hull_meV_per_atom": 39, "magnetic_order": "none"}, "notes_on_the_results": {"notes": ["The gap of these bands, 0.44 eV, is well under HSE06's with spin–orbit coupling, 0.88, so a light band's mass is probably too light.", "The remaining notes are on the crystal's structure and ground state.", "In r²SCAN, a gap as narrow as this crystal's is often half the real one, or less."], "on_the_method": {"known_error": "These bands' gap is far from HSE06's, which our tests don't cover, and a light band's mass can then be off by a factor of two or more."}}, "run_times": {"this_property": ["r²SCAN single point with band energies, 6 runs (20 atoms, 49 k-points): from 8 s (bands at 16 k-points) to 36 s (bands at 320 k-points) on 16 vCPUs (AMD EPYC), summing to 2.3 min.", "BoltzTraP2, band interpolation and Boltzmann transport (20 atoms, 7 bands, 219 irreducible k-points): 5 s on 4 vCPUs (AMD EPYC).", "Together these used 37 vCPU-minutes."]}}